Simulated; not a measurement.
{"formula": "Bi2GeO5", "space_group": "Cm", "property": "Bader charges", "method": {"name": "r²SCAN, with Bader's analysis of the density", "program": "our DFT code", "known_error": "In our tests on over 100 crystals, our DFT code's and VASP's mean charges of an element differed by 0.01 e in the median, and by about 0.3 e at most, in perchlorates, where our DFT code's match a calculation with all the electrons."}, "notes": ["Sites are numbered by element in the order of the structure's list, and are given only where an element's atoms differ by 0.05 e or more.", "A Bader charge is not an oxidation state: in a salt it's usually smaller, and in an alloy it also counts how the atoms share the space.", "Our own script averages the atoms' charges, and gives any maximum of the density on a bond between two like atoms of a non-metal or metalloid to those atoms.", "The values leave out spin–orbit coupling.", "The remaining notes are on the crystal's structure and ground state.", "With spin–orbit coupling a gap in r²SCAN is usually too narrow, so it needn't be nearer the real one than the gap without."], "structure": {"cell": {"a": 7.539, "b": 8.147, "c": 5.646, "beta": 131.39}, "sites": [["Bi", "4b", 0, 0.229, 0], ["Ge", "2a", 0.0919, 0, 0.614], ["O", "2a", 0.4076, 0, 0.8607], ["O", "2a", 0.9104, 0, 0.7181], ["O", "2a", 0.9328, 0, 0.2095], ["O", "4b", 0.1249, 0.233, 0.7007]], "relaxed_in": "r²SCAN", "starting_structure": "a calculated one from the Alexandria database"}, "values": {"mean_charges_e": {"Bi": 1.92, "Ge": 2.44, "O": -1.26}, "charges_of_unlike_sites_e": {"O1": -1.27, "O2": -1.24, "O3": -1.29, "O4": -1.24}, "mean_basin_volumes_Å3": {"Bi": 21.8, "Ge": 7.2, "O": 15.4}}, "ground_state": {"method": "r²SCAN", "program": "our DFT code", "energy_above_hull_meV_per_atom": 117, "magnetic_order": "none"}, "notes_on_the_results": {"notes": ["The remaining notes are on the crystal's structure and ground state.", "Another structure of this formula, one from the Materials Project in space group Cmc2_1, lies 109 meV per atom below the crystal.", "Without spin–orbit coupling, a wide gap in r²SCAN of an oxide of Bi is typically within about 10% of the measured edge of absorption."]}, "run_times": {"this_property": ["Our DFT code, r²SCAN single point with Bader charges (8 atoms, 300 k-points): 22 s on 4 vCPUs (AMD EPYC)."]}}